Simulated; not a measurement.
{"formula": "Sc6TeO12", "space_group": "R-3", "property": "point defect", "of": {"defect": "C on O's site", "site": ["O", "18f", 0.0286, 0.1881, 0.8821]}, "method": {"name": "HSE06 supercell at one k-point, with the atoms held where r²SCAN left them after a search in PBEsol, and corrected for its size", "program": "VASP 6.6.1, with our DFT code for the band gap and the permittivities, and pydefect 0.10.1 for the correction"}, "notes": ["VASP then ran HSE06 on seven of the defect's structures and on the perfect cell, with the atoms held. Those are the states that were stable in r²SCAN or might become so, and the hybrid hasn't tested any other charge. The valence-band top is the perfect cell's highest level, moved by r²SCAN's step from its k-point to the true top, and the gap of 5.4 eV is HSE06's by our DFT code. These values leave out spin–orbit coupling, which hardly changes the ground state's gap.", "The remaining notes are on the crystal's structure and ground state.", "The gap in r²SCAN is typically 20 to 30% too narrow, by our tests."], "caution": "Some of these results are doubtful; see the notes after them.", "values": {"host_band_gap_eV": 5.4, "stable_charges": null, "transition_levels": [{"charges": "+4/+3", "above_valence_band_eV": 2.16, "below_conduction_band_eV": 3.24}, {"charges": "+3/+2", "above_valence_band_eV": 2.31, "below_conduction_band_eV": 3.1}, {"charges": "+2/+1", "above_valence_band_eV": 2.73, "below_conduction_band_eV": 2.67}, {"charges": "+1/-1", "above_valence_band_eV": null, "below_conduction_band_eV": null}, {"charges": "-1/-2", "above_valence_band_eV": 3.62, "below_conduction_band_eV": 1.78}]}, "structure": {"cell": {"a": 9.253, "c": 8.734}, "sites": [["Sc", "18f", 0.0342, 0.2491, 0.64], ["Te", "3a", 0, 0, 0], ["O", "18f", 0.0252, 0.2182, 0.3959], ["O", "18f", 0.0286, 0.1881, 0.8821]], "relaxed_in": "r²SCAN", "starting_structure": "a calculated one from the Materials Cloud three-dimensional crystals database, as copied in the data set Massive Atomic Diversity"}, "ground_state": {"method": "r²SCAN", "program": "our DFT code", "energy_above_hull_meV_per_atom": 0, "magnetic_order": "none"}, "notes_on_the_results": {"notes": ["Charges from +4 to −2 were calculated, in a supercell of 114 atoms whose images lie 11.1 Å apart. There, at one mean-value k-point, away from Γ, VASP relaxed 27 defect structures with PBEsol, and then, with r²SCAN, the best at each charge that the defect held. A relaxation stops, often at its first step in the second functional, once it is predicted to gain under 4 meV more in the first or 8 meV in the second, and that gain is counted. One that runs out of steps may have up to 50 meV left. The size correction (after Kumagai and Oba) uses a static permittivity of 17.1 to 18.2 by axis. Of two sites it is on the one that is lowest at a charge of −2, by 2.05 eV in PBEsol. Its other charges were started only there, and on another site its levels may differ.", "The study in r²SCAN has these doubts. The closed shell at a charge of 0 came out unstable beside a stable open one, from whose structure it wasn't started. So a lower form or spin of it may have been missed, and its energy and levels aren't settled. That charge may be the lowest in mid-gap, so the energy there isn't settled. The hybrid ran only on its structures, so a level beside a charge of 0 isn't settled here either.", "As the Fermi level rises through the gap, the defect's charge seems to go from +4 to +3, then +2, then +1, then −1, then −2. (+4/+3) lies 2.16 eV above the valence-band top and 3.24 eV below the conduction-band bottom. (+3/+2) lies 2.31 eV above the valence-band top and 3.10 eV below the conduction-band bottom. (+2/+1) lies 2.73 eV above the valence-band top and 2.67 eV below the conduction-band bottom. (+1/−1) isn't settled, and came out 3.39 eV above the valence-band top and 2.01 eV below the conduction-band bottom. It takes more than one electron at once, but there the charge 0 lies 0.07 eV higher, so near that a negative U isn't shown. (−1/−2) lies 3.62 eV above the valence-band top and 1.78 eV below the conduction-band bottom.", "Counting from the valence-band top, the study from r²SCAN's energies, in the same gap, has (+4/+3) at 2.06 eV; (+3/+2) at 2.08 eV; (+2/+1) at 2.61 eV; (+1/−1) at 3.23 eV; (−1/−2) at 3.55 eV. Not all of that study's levels are settled.", "At a charge of −2, it has 1 Te at 1.95 Å and 3 Sc at 2.14 to 2.28 Å, where O had 1 Te at 1.92 Å and 3 Sc at 2.18 to 2.66 Å. At a charge of −1, with one unpaired electron and 62% of the atoms' spin on one C, it has 1 Te at 1.99 Å and 3 Sc at 2.21 to 2.47 Å, where O had 1 Te at 1.92 Å and 3 Sc at 2.18 to 2.66 Å. At a charge of +1, with one unpaired electron and 54% of the atoms' spin on one C, it has 1 O at 1.36 Å, 1 Te at 2.08 Å and 2 Sc at 2.20 to 2.68 Å, where O had 1 Te at 1.92 Å and 3 Sc at 2.18 to 2.66 Å (of which 1 Sc is now 2.82 Å away), and lies 0.6 Å off the site, and one O atom has moved 1.1 Å towards the defect's site. At a charge of +2, it has 1 O at 1.26 Å, 1 Te at 2.11 Å and 1 Sc at 2.17 Å, where O had 1 Te at 1.92 Å and 3 Sc at 2.18 to 2.66 Å (of which 2 Sc are now 2.96 to 3.12 Å away), and lies 0.7 Å off the site, and one O atom has moved 1.2 Å towards the defect's site. At a charge of +3, with one unpaired electron and 90% of the atoms' spin on one Te and four O, it has 2 O at 1.28 Å, where O had 1 Te at 1.92 Å and 3 Sc at 2.18 to 2.66 Å (of which 3 Sc are now 2.43 to 3.23 Å away and 1 Te is now 2.16 Å away), and lies 0.9 Å off the site, and one O atom has moved 1.9 Å towards the defect's site.", "At a charge of +3, HSE06 leaves a force of 1.1 eV/Å, net of any in the perfect cell, on an atom, so that state might gain up to some tenths of an eV by relaxing.", "No charge more positive than +4 was calculated, though it may reach one, so a level may be missing. Only the nearest neighbours are listed, so longer bonds may be left out.", "The charge +3 is stable by only 0.07 eV, which is within this method's error, so it may not be stable at all. HSE06 often makes so wide a gap too narrow, by a few tenths of an eV or, in the widest, by over 2 eV, so levels may lie further from one edge or both than is given, and one just inside the true gap may be missed."], "on_the_method": {"known_error": "Only two deep acceptors' levels were checked, which were 0.06 and 0.13 eV deeper than measured."}}, "run_times": {"this_property": ["Our DFT code, HSE06 single point with band energies (19 atoms, 3×3×3 k-mesh, bands at 5 k-points): 76 s on 16 vCPUs (AMD EPYC).", "Our DFT code, r²SCAN single point with band energies (19 atoms, 100 k-points, bands at 4 k-points): 11 s on 4 vCPUs (AMD EPYC).", "Our DFT code, r²SCAN DFPT Γ-point phonons, permittivity and Born charges with their ground state (19 atoms, 54 k-points, further k-points of its own for the field's response): 33 s on 16 vCPUs (AMD EPYC).", "pydefect, finite-size charge corrections, 33 runs: 2 to 4 s each on 4 vCPUs, summing to 85 s.", "Its runs, timed or not, include those on the perfect crystal, and the semilocal search for the defect's structures."]}}